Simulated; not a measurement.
{"material": "monolayer SnO on Sb(01-12)", "family": "contacts to monolayer semiconductors", "design": {"channel": "SnO", "contact": "Sb", "face": "(01-12)"}, "system": "monolayer SnO on Sb(01-12)", "channel": "SnO", "contact": "Sb", "contact_structure": "arsenic type", "contact_face": "(01-12)", "method": "One unstrained sheet on a slab of the contact, relaxed in r²SCAN+rVV10 by our DFT code, with 0.1 eV of Gaussian smearing, from a structure that the learned potential PET-MAD had chosen and relaxed. The free sheet's HSE06 band edges, with spin–orbit shifts from r²SCAN in VASP, are placed by the electrostatic potential at the sheet's innermost atoms. The values are the cells' weighted mean.", "check_against_measurements": {"summary": "Against published spectra of 18 monolayers on clean conductors (such as those of Bruix et al.), hole barriers were 0.20 eV off (root mean square, and 0.64 at worst), and the change from one channel to another 0.13 eV off, while three monolayer transistors' electron barriers (Xing et al. and Liu et al.) were 0.16 to 0.63 eV under the calculated ones. The change from one contact to another is much less sure: in those spectra it was 0.23 eV off, no better than predicting no change (0.20), and in devices, mostly of thicker flakes that were calculated as one sheet, it was 0.34 eV off against 0.42, a gain that rests on one laboratory's series, with only 5 of 14 large calculated changes measured at half their size or more. One more measured contact gave no result, as its relaxation didn't settle. A later comparison, with one spectrum each of MoSSe, WSSe, PtTe₂, phosphorene, arsenene and PbI₂ (such as that of Sakano et al.), was worse: their hole barriers were 0.38 eV off (0.73 for phosphorene), and a change of channel 0.41 eV, against 0.73 for predicting none. Beyond those, only the dichalcogenides of Mo and W, PtSe₂, InSe and GaSe were compared. The other properties, the metallic compounds and most of the other contacts weren't.", "properties": {"electron barrier": {"bar": "missed, with an error of 0.23 eV in a change of contact in spectra, against 0.20 for predicting no change, though it met the bar in devices and, over all the spectra, for a change of channel", "least_change_taken_as_resolved": "0.45 eV"}, "hole barrier": {"bar": "missed, with an error of 0.23 eV in a change of contact in spectra, against 0.20 for predicting no change, though it met the bar in devices and, over all the spectra, for a change of channel", "least_change_taken_as_resolved": "0.45 eV"}}, "failed": {"a barrier's change between two contacts, against spectra": "an error in a change of 0.23 eV, against a bar of 0.40 and 0.20 for predicting no change, though it beat that against devices"}}, "limits": "This is an ideal, clean and static contact to an undoped sheet, unlike a metal that is evaporated straight onto one. The free sheet's edges are moved rigidly, which leaves out the contact's screening of the gap and the mixing of their states. Barriers read from transistors can be far lower. Only pure Fe, Co and Ni have spin, and no charge density wave is looked for, though a contact's free top layer can relax into one. The sheet can shift one thin slab's work function by up to about 0.3 eV.", "definitions": "The electron barrier is the sheet's conduction edge less the Fermi level, and the hole barrier the Fermi level less its valence edge. The spacing is between the two facing planes of atoms. The work of separation parts the two without letting either relax.", "free_sheet": {"structure": "litharge type", "lattice_A": [3.755, 3.755], "ionisation_energy_eV": 6.131, "electron_affinity_eV": 2.143}, "values": {"electron_barrier_eV": 1.879, "hole_barrier_eV": 2.11, "work_function_of_slab_underside_eV": 4.248, "vacuum_level_change_on_adding_sheet_eV": -0.191, "rigid_work_of_separation_J_per_m2": 0.299, "spacing_between_outer_planes_A": 3.542}, "cells": [{"contact_thickness": "8 planes", "contact_strains": [0.0286, -0.0388], "area_A2": 155.09, "weight": 0.5, "values": {"electron_barrier_eV": 1.829, "hole_barrier_eV": 2.159, "work_function_of_slab_underside_eV": 4.201, "vacuum_level_change_on_adding_sheet_eV": -0.192, "rigid_work_of_separation_J_per_m2": 0.291, "spacing_between_outer_planes_A": 3.589}, "largest_force_eV_per_A": 0.013, "structure_from_learned_potential": {"cell_A": [[3.755, 7.51, 0.0], [-15.019, 11.265, 0.0], [0.0, 0.0, 29.214]], "symbols": ["Sn", "Sn", "O", "O", "Sn", "Sn", "O", "O", "Sn", "Sn", "O", "O", "Sn", "Sn", "O", "O", "Sn", "Sn", "O", "O", "Sn", "Sn", "O", "O", "Sn", "Sn", "O", "O", "Sn", "Sn", "O", "O", "Sn", "Sn", "O", "O", "Sn", "Sn", "O", "O", "Sn", "Sn", "O", "O", "Sb", "Sb", "Sb", "Sb", "Sb", "Sb", "Sb", "Sb", "Sb", "Sb", "Sb", "Sb", "Sb", "Sb", "Sb", "Sb", "Sb", "Sb", "Sb", "Sb", "Sb", "Sb", "Sb", "Sb", "Sb", "Sb", "Sb", "Sb", "Sb", "Sb", "Sb", "Sb", "Sb", "Sb", "Sb", "Sb", "Sb", "Sb", "Sb", "Sb", "Sb", "Sb", "Sb", "Sb", "Sb", "Sb", "Sb", "Sb", "Sb", "Sb", "Sb", "Sb", "Sb", "Sb", "Sb", "Sb", "Sb", "Sb", "Sb", "Sb", "Sb", "Sb", "Sb", "Sb"], "positions_A": [[-22.334, 29.475, 22.212], [-20.482, 31.365, 19.866], [-22.355, 31.377, 21.057], [-20.475, 29.487, 21.023], [-22.351, 33.261, 22.199], [-20.419, 35.095, 19.854], [-22.321, 35.114, 20.977], [-20.458, 33.237, 21.059], [-18.574, 25.698, 22.201], [-16.726, 27.614, 19.844], [-18.593, 27.599, 21.065], [-16.703, 25.725, 21.014], [-18.597, 29.487, 22.213], [-16.708, 31.335, 19.844], [-18.599, 31.356, 21.009], [-16.723, 29.489, 21.052], [-18.566, 33.21, 22.214], [-16.692, 35.096, 19.855], [-18.554, 35.086, 21.056], [-16.689, 33.197, 21.028], [-14.808, 21.927, 22.206], [-12.975, 23.849, 19.862], [-14.823, 23.837, 21.092], [-12.942, 21.95, 21.008], [-14.837, 25.748, 22.21], [-12.955, 27.602, 19.839], [-14.847, 27.62, 21.005], [-12.975, 25.745, 21.03], [-14.826, 29.471, 22.201], [-12.922, 31.341, 19.864], [-14.808, 31.329, 21.003], [-12.929, 29.454, 21.043], [-11.05, 18.197, 22.191], [-9.19, 20.094, 19.84], [-11.049, 20.081, 21.04], [-9.166, 18.198, 21.012], [-11.068, 21.977, 22.186], [-9.192, 23.863, 19.827], [-11.094, 23.867, 21.002], [-9.205, 22.001, 21.003], [-11.073, 25.728, 22.187], [-9.17, 27.58, 19.828], [-11.06, 27.579, 20.982], [-9.18, 25.715, 21.039], [0.148, -0.108, 16.18], [2.025, 3.643, 16.162], [-2.189, 5.525, 16.148], [-6.415, 7.398, 16.169], [-10.651, 9.277, 16.158], [-0.318, 9.277, 16.163], [-4.541, 11.163, 16.175], [-8.756, 13.031, 16.152], [-7.241, 10.14, 16.174], [-5.365, 13.898, 16.159], [-9.605, 15.776, 16.151], [1.202, 6.38, 16.167], [-3.019, 8.268, 16.161], [-11.468, 12.019, 16.155], [-0.68, 2.631, 16.165], [-4.904, 4.51, 16.148], [0.89, 6.488, 13.286], [-0.988, 2.734, 13.286], [-5.212, 4.611, 13.286], [-5.681, 13.998, 13.286], [-9.906, 15.876, 13.286], [-3.335, 8.366, 13.286], [-7.559, 10.243, 13.286], [-11.783, 12.121, 13.286], [-10.315, 9.174, 13.281], [-8.438, 12.929, 13.281], [-12.662, 14.806, 13.281], [-1.866, 5.419, 13.281], [-6.091, 7.296, 13.281], [-14.539, 11.051, 13.281], [0.011, 9.174, 13.281], [-4.213, 11.051, 13.281], [-1.976, 5.467, 9.871], [-0.098, 9.222, 9.871], [-4.322, 11.1, 9.871], [-8.547, 12.977, 9.871], [-12.771, 14.854, 9.871], [-6.2, 7.345, 9.871], [-10.424, 9.222, 9.871], [-14.648, 11.1, 9.871], [-9.425, 15.662, 9.87], [-11.303, 11.907, 9.87], [-0.507, 2.52, 9.87], [-4.732, 4.398, 9.87], [-5.201, 13.785, 9.87], [1.37, 6.275, 9.87], [-2.854, 8.152, 9.87], [-7.078, 10.03, 9.87], [-4.841, 4.446, 7.016], [-2.963, 8.201, 7.016], [-7.188, 10.078, 7.016], [-11.412, 11.956, 7.016], [-0.617, 2.569, 7.016], [-5.31, 13.833, 7.016], [-9.534, 15.711, 7.016], [1.261, 6.324, 7.016], [-12.29, 14.641, 7.0], [-14.168, 10.886, 7.0], [0.382, 9.009, 7.0], [-3.842, 10.886, 7.0], [-8.066, 12.764, 7.0], [-1.495, 5.254, 7.0], [-5.719, 7.131, 7.0], [-9.944, 9.009, 7.0]]}, "structure_after_dft": {"cell_A": [[3.755, 7.51, 0.0], [-15.019, 11.265, 0.0], [0.0, 0.0, 29.214]], "symbols": ["Sn", "Sn", "O", "O", "Sn", "Sn", "O", "O", "Sn", "Sn", "O", "O", "Sn", "Sn", "O", "O", "Sn", "Sn", "O", "O", "Sn", "Sn", "O", "O", "Sn", "Sn", "O", "O", "Sn", "Sn", "O", "O", "Sn", "Sn", "O", "O", "Sn", "Sn", "O", "O", "Sn", "Sn", "O", "O", "Sb", "Sb", "Sb", "Sb", "Sb", "Sb", "Sb", "Sb", "Sb", "Sb", "Sb", "Sb", "Sb", "Sb", "Sb", "Sb", "Sb", "Sb", "Sb", "Sb", "Sb", "Sb", "Sb", "Sb", "Sb", "Sb", "Sb", "Sb", "Sb", "Sb", "Sb", "Sb", "Sb", "Sb", "Sb", "Sb", "Sb", "Sb", "Sb", "Sb", "Sb", "Sb", "Sb", "Sb", "Sb", "Sb", "Sb", "Sb", "Sb", "Sb", "Sb", "Sb", "Sb", "Sb", "Sb", "Sb", "Sb", "Sb", "Sb", "Sb", "Sb", "Sb", "Sb", "Sb"], "positions_A": [[-22.331, 29.46, 22.103], [-20.428, 31.323, 19.798], [-22.294, 31.315, 20.93], [-20.429, 29.421, 20.943], [-22.319, 33.199, 22.13], [-20.503, 35.141, 19.784], [-22.346, 35.134, 21.029], [-20.471, 33.241, 20.911], [-18.581, 25.743, 22.117], [-16.643, 27.59, 19.779], [-18.544, 27.566, 20.888], [-16.672, 25.708, 20.969], [-18.574, 29.42, 22.131], [-16.742, 31.361, 19.812], [-18.597, 31.345, 21.039], [-16.69, 29.467, 20.965], [-18.61, 33.275, 22.127], [-16.696, 35.088, 19.737], [-18.615, 35.132, 20.889], [-16.742, 33.263, 20.975], [-14.848, 21.999, 22.13], [-12.91, 23.804, 19.782], [-14.816, 23.829, 20.882], [-12.96, 21.95, 20.981], [-14.804, 25.673, 22.132], [-12.963, 27.604, 19.818], [-14.792, 27.585, 21.041], [-12.926, 25.676, 20.935], [-14.828, 29.508, 22.149], [-12.973, 31.377, 19.768], [-14.861, 31.398, 20.945], [-12.984, 29.526, 20.947], [-11.081, 18.268, 22.129], [-9.18, 20.089, 19.739], [-11.088, 20.099, 20.864], [-9.211, 18.245, 20.954], [-11.058, 21.918, 22.12], [-9.176, 23.846, 19.818], [-11.039, 23.8, 20.991], [-9.153, 21.927, 20.955], [-11.085, 25.71, 22.152], [-9.252, 27.6, 19.77], [-11.125, 27.622, 21.01], [-9.226, 25.749, 20.976], [0.137, -0.104, 16.234], [2.013, 3.638, 16.192], [-2.208, 5.525, 16.165], [-6.438, 7.394, 16.221], [-10.659, 9.283, 16.189], [-0.328, 9.283, 16.181], [-4.558, 11.16, 16.206], [-8.773, 13.035, 16.158], [-7.222, 10.126, 16.217], [-5.346, 13.895, 16.181], [-9.576, 15.767, 16.157], [1.227, 6.374, 16.193], [-3.001, 8.254, 16.173], [-11.447, 12.007, 16.18], [-0.65, 2.627, 16.207], [-4.88, 4.501, 16.162], [0.89, 6.488, 13.271], [-0.988, 2.734, 13.271], [-5.212, 4.611, 13.271], [-5.681, 13.998, 13.271], [-9.906, 15.876, 13.271], [-3.335, 8.366, 13.271], [-7.559, 10.243, 13.271], [-11.783, 12.121, 13.271], [-10.315, 9.174, 13.257], [-8.438, 12.929, 13.257], [-12.662, 14.806, 13.257], [-1.866, 5.419, 13.257], [-6.091, 7.296, 13.257], [-14.539, 11.051, 13.257], [0.011, 9.174, 13.257], [-4.213, 11.051, 13.257], [-1.976, 5.467, 9.994], [-0.098, 9.222, 9.994], [-4.322, 11.1, 9.994], [-8.547, 12.977, 9.994], [-12.771, 14.854, 9.994], [-6.2, 7.345, 9.994], [-10.424, 9.222, 9.994], [-14.648, 11.1, 9.994], [-9.425, 15.662, 10.012], [-11.303, 11.907, 10.012], [-0.507, 2.52, 10.012], [-4.732, 4.398, 10.012], [-5.201, 13.785, 10.012], [1.37, 6.275, 10.012], [-2.854, 8.152, 10.012], [-7.078, 10.03, 10.012], [-4.841, 4.446, 7.111], [-2.963, 8.201, 7.111], [-7.188, 10.078, 7.111], [-11.412, 11.956, 7.111], [-0.617, 2.569, 7.111], [-5.31, 13.833, 7.111], [-9.534, 15.711, 7.111], [1.261, 6.324, 7.111], [-12.29, 14.641, 7.067], [-14.168, 10.886, 7.067], [0.382, 9.009, 7.067], [-3.842, 10.886, 7.067], [-8.066, 12.764, 7.067], [-1.495, 5.254, 7.067], [-5.719, 7.131, 7.067], [-9.944, 9.009, 7.067]]}}, {"contact_thickness": "10 planes", "contact_strains": [0.0286, -0.0388], "area_A2": 155.09, "weight": 0.5, "values": {"electron_barrier_eV": 1.928, "hole_barrier_eV": 2.06, "work_function_of_slab_underside_eV": 4.295, "vacuum_level_change_on_adding_sheet_eV": -0.19, "rigid_work_of_separation_J_per_m2": 0.308, "spacing_between_outer_planes_A": 3.495}, "largest_force_eV_per_A": 0.008, "structure_from_learned_potential": {"cell_A": [[3.755, 7.51, 0.0], [-15.019, 11.265, 0.0], [0.0, 0.0, 32.227]], "symbols": ["Sn", "Sn", "O", "O", "Sn", "Sn", "O", "O", "Sn", "Sn", "O", "O", "Sn", "Sn", "O", "O", "Sn", "Sn", "O", "O", "Sn", "Sn", "O", "O", "Sn", "Sn", "O", "O", "Sn", "Sn", "O", "O", "Sn", "Sn", "O", "O", "Sn", "Sn", "O", "O", "Sn", "Sn", "O", "O", "Sb", "Sb", "Sb", "Sb", "Sb", "Sb", "Sb", "Sb", "Sb", "Sb", "Sb", "Sb", "Sb", "Sb", "Sb", "Sb", "Sb", "Sb", "Sb", "Sb", "Sb", "Sb", "Sb", "Sb", "Sb", "Sb", "Sb", "Sb", "Sb", "Sb", "Sb", "Sb", "Sb", "Sb", "Sb", "Sb", "Sb", "Sb", "Sb", "Sb", "Sb", "Sb", "Sb", "Sb", "Sb", "Sb", "Sb", "Sb", "Sb", "Sb", "Sb", "Sb", "Sb", "Sb", "Sb", "Sb", "Sb", "Sb", "Sb", "Sb", "Sb", "Sb", "Sb", "Sb", "Sb", "Sb", "Sb", "Sb", "Sb", "Sb", "Sb", "Sb", "Sb", "Sb", "Sb", "Sb", "Sb", "Sb", "Sb", "Sb"], "positions_A": [[-16.154, 23.876, 25.227], [-14.292, 25.766, 22.872], [-16.172, 25.768, 24.059], [-14.285, 23.899, 24.051], [-16.16, 27.649, 25.223], [-14.268, 29.511, 22.859], [-16.161, 29.516, 24.032], [-14.283, 27.642, 24.059], [-12.409, 20.125, 25.225], [-10.538, 22.007, 22.88], [-12.409, 22.013, 24.069], [-10.535, 20.125, 24.044], [-12.409, 23.896, 25.223], [-10.524, 25.76, 22.866], [-12.405, 25.767, 24.025], [-10.532, 23.89, 24.048], [-12.396, 27.638, 25.216], [-10.519, 29.522, 22.858], [-12.39, 29.513, 24.051], [-10.518, 27.634, 24.035], [-8.638, 16.369, 25.214], [-6.762, 18.266, 22.87], [-8.647, 18.254, 24.044], [-6.765, 16.38, 24.03], [-8.651, 20.132, 25.222], [-6.772, 22.004, 22.858], [-8.663, 22.007, 24.04], [-6.773, 20.142, 24.063], [-8.651, 23.877, 25.223], [-6.771, 25.753, 22.88], [-8.648, 25.753, 24.048], [-6.771, 23.878, 24.054], [-4.893, 12.611, 25.221], [-3.019, 14.493, 22.893], [-4.892, 14.494, 24.055], [-3.013, 12.612, 24.051], [-4.901, 16.378, 25.22], [-3.018, 18.26, 22.874], [-4.894, 18.263, 24.054], [-3.024, 16.381, 24.045], [-4.89, 20.142, 25.225], [-3.014, 22.004, 22.852], [-4.888, 22.009, 24.036], [-3.013, 20.132, 24.048], [0.148, -0.095, 19.26], [2.026, 3.653, 19.283], [-2.207, 5.533, 19.3], [-6.428, 7.403, 19.257], [-10.663, 9.276, 19.281], [-0.328, 9.286, 19.309], [-4.554, 11.16, 19.283], [-8.782, 13.041, 19.313], [-7.241, 10.147, 19.22], [-5.362, 13.886, 19.231], [-9.581, 15.77, 19.237], [1.216, 6.388, 19.22], [-2.999, 8.269, 19.221], [-11.45, 12.014, 19.233], [-0.66, 2.64, 19.231], [-4.878, 4.507, 19.248], [0.89, 6.488, 16.284], [-0.988, 2.734, 16.284], [-5.212, 4.611, 16.284], [-5.681, 13.998, 16.284], [-9.906, 15.876, 16.284], [-3.335, 8.366, 16.284], [-7.559, 10.243, 16.284], [-11.783, 12.121, 16.284], [-10.315, 9.174, 16.305], [-8.438, 12.929, 16.305], [-12.662, 14.806, 16.305], [-1.866, 5.419, 16.305], [-6.091, 7.296, 16.305], [-14.539, 11.051, 16.305], [0.011, 9.174, 16.305], [-4.213, 11.051, 16.305], [-1.976, 5.467, 13.178], [-0.098, 9.222, 13.178], [-4.322, 11.1, 13.178], [-8.547, 12.977, 13.178], [-12.771, 14.854, 13.178], [-6.2, 7.345, 13.178], [-10.424, 9.222, 13.178], [-14.648, 11.1, 13.178], [-9.425, 15.662, 13.115], [-11.303, 11.907, 13.115], [-0.507, 2.52, 13.115], [-4.732, 4.398, 13.115], [-5.201, 13.785, 13.115], [1.37, 6.275, 13.115], [-2.854, 8.152, 13.115], [-7.078, 10.03, 13.115], [-4.841, 4.446, 9.967], [-2.963, 8.201, 9.967], [-7.188, 10.078, 9.967], [-11.412, 11.956, 9.967], [-0.617, 2.569, 9.967], [-5.31, 13.833, 9.967], [-9.534, 15.711, 9.967], [1.261, 6.324, 9.967], [-12.29, 14.641, 9.972], [-14.168, 10.886, 9.972], [0.382, 9.009, 9.972], [-3.842, 10.886, 9.972], [-8.066, 12.764, 9.972], [-1.495, 5.254, 9.972], [-5.719, 7.131, 9.972], [-9.944, 9.009, 9.972], [-3.951, 10.935, 7.055], [-5.829, 7.18, 7.055], [-10.053, 9.057, 7.055], [-14.277, 10.935, 7.055], [0.273, 9.057, 7.055], [-8.175, 12.812, 7.055], [-12.4, 14.69, 7.055], [-1.604, 5.302, 7.055], [-0.136, 2.355, 7.0], [1.741, 6.11, 7.0], [-2.483, 7.988, 7.0], [-6.707, 9.865, 7.0], [-10.932, 11.742, 7.0], [-4.36, 4.233, 7.0], [-4.83, 13.62, 7.0], [-9.054, 15.497, 7.0]]}, "structure_after_dft": {"cell_A": [[3.755, 7.51, 0.0], [-15.019, 11.265, 0.0], [0.0, 0.0, 32.227]], "symbols": ["Sn", "Sn", "O", "O", "Sn", "Sn", "O", "O", "Sn", "Sn", "O", "O", "Sn", "Sn", "O", "O", "Sn", "Sn", "O", "O", "Sn", "Sn", "O", "O", "Sn", "Sn", "O", "O", "Sn", "Sn", "O", "O", "Sn", "Sn", "O", "O", "Sn", "Sn", "O", "O", "Sn", "Sn", "O", "O", "Sb", "Sb", "Sb", "Sb", "Sb", "Sb", "Sb", "Sb", "Sb", "Sb", "Sb", "Sb", "Sb", "Sb", "Sb", "Sb", "Sb", "Sb", "Sb", "Sb", "Sb", "Sb", "Sb", "Sb", "Sb", "Sb", "Sb", "Sb", "Sb", "Sb", "Sb", "Sb", "Sb", "Sb", "Sb", "Sb", "Sb", "Sb", "Sb", "Sb", "Sb", "Sb", "Sb", "Sb", "Sb", "Sb", "Sb", "Sb", "Sb", "Sb", "Sb", "Sb", "Sb", "Sb", "Sb", "Sb", "Sb", "Sb", "Sb", "Sb", "Sb", "Sb", "Sb", "Sb", "Sb", "Sb", "Sb", "Sb", "Sb", "Sb", "Sb", "Sb", "Sb", "Sb", "Sb", "Sb", "Sb", "Sb", "Sb", "Sb"], "positions_A": [[-16.144, 23.829, 25.16], [-14.331, 25.789, 22.841], [-16.188, 25.764, 24.077], [-14.272, 23.89, 23.982], [-16.199, 27.694, 25.162], [-14.274, 29.498, 22.771], [-16.199, 29.544, 23.92], [-14.325, 27.683, 24.026], [-12.38, 20.076, 25.141], [-10.551, 22.022, 22.835], [-12.372, 21.999, 24.071], [-10.502, 20.087, 23.943], [-12.411, 23.929, 25.166], [-10.555, 25.79, 22.776], [-12.442, 25.821, 23.957], [-10.574, 23.948, 23.961], [-12.394, 27.662, 25.142], [-10.465, 29.513, 22.794], [-12.356, 29.482, 23.918], [-10.485, 27.62, 23.982], [-8.624, 16.33, 25.15], [-6.746, 18.272, 22.851], [-8.607, 18.215, 24.03], [-6.721, 16.34, 23.976], [-8.671, 20.135, 25.178], [-6.829, 22.018, 22.799], [-8.718, 22.047, 24.03], [-6.81, 20.181, 24.019], [-8.677, 23.929, 25.146], [-6.714, 25.718, 22.805], [-8.631, 25.741, 23.878], [-6.774, 23.871, 24.021], [-4.89, 12.6, 25.143], [-2.994, 14.467, 22.841], [-4.849, 14.455, 23.979], [-2.983, 12.559, 23.982], [-4.88, 16.352, 25.163], [-3.067, 18.297, 22.816], [-4.908, 18.295, 24.071], [-3.042, 16.394, 23.937], [-4.904, 20.201, 25.166], [-2.998, 22.005, 22.769], [-4.902, 22.024, 23.889], [-3.032, 20.168, 23.996], [0.126, -0.1, 19.274], [2.017, 3.654, 19.299], [-2.212, 5.525, 19.33], [-6.429, 7.41, 19.264], [-10.669, 9.273, 19.312], [-0.351, 9.272, 19.355], [-4.569, 11.163, 19.309], [-8.791, 13.033, 19.37], [-7.248, 10.128, 19.222], [-5.357, 13.879, 19.242], [-9.574, 15.766, 19.266], [1.204, 6.369, 19.221], [-3.011, 8.259, 19.238], [-11.46, 12.007, 19.26], [-0.67, 2.618, 19.245], [-4.881, 4.496, 19.288], [0.89, 6.488, 16.328], [-0.988, 2.734, 16.328], [-5.212, 4.611, 16.328], [-5.681, 13.998, 16.328], [-9.906, 15.876, 16.328], [-3.335, 8.366, 16.328], [-7.559, 10.243, 16.328], [-11.783, 12.121, 16.328], [-10.315, 9.174, 16.35], [-8.438, 12.929, 16.35], [-12.662, 14.806, 16.35], [-1.866, 5.419, 16.35], [-6.091, 7.296, 16.35], [-14.539, 11.051, 16.35], [0.011, 9.174, 16.35], [-4.213, 11.051, 16.35], [-1.976, 5.467, 13.206], [-0.098, 9.222, 13.206], [-4.322, 11.1, 13.206], [-8.547, 12.977, 13.206], [-12.771, 14.854, 13.206], [-6.2, 7.345, 13.206], [-10.424, 9.222, 13.206], [-14.648, 11.1, 13.206], [-9.425, 15.662, 13.112], [-11.303, 11.907, 13.112], [-0.507, 2.52, 13.112], [-4.732, 4.398, 13.112], [-5.201, 13.785, 13.112], [1.37, 6.275, 13.112], [-2.854, 8.152, 13.112], [-7.078, 10.03, 13.112], [-4.841, 4.446, 9.994], [-2.963, 8.201, 9.994], [-7.188, 10.078, 9.994], [-11.412, 11.956, 9.994], [-0.617, 2.569, 9.994], [-5.31, 13.833, 9.994], [-9.534, 15.711, 9.994], [1.261, 6.324, 9.994], [-12.29, 14.641, 10.028], [-14.168, 10.886, 10.028], [0.382, 9.009, 10.028], [-3.842, 10.886, 10.028], [-8.066, 12.764, 10.028], [-1.495, 5.254, 10.028], [-5.719, 7.131, 10.028], [-9.944, 9.009, 10.028], [-3.951, 10.935, 7.118], [-5.829, 7.18, 7.118], [-10.053, 9.057, 7.118], [-14.277, 10.935, 7.118], [0.273, 9.057, 7.118], [-8.175, 12.812, 7.118], [-12.4, 14.69, 7.118], [-1.604, 5.302, 7.118], [-0.136, 2.355, 7.029], [1.741, 6.11, 7.029], [-2.483, 7.988, 7.029], [-6.707, 9.865, 7.029], [-10.932, 11.742, 7.029], [-4.36, 4.233, 7.029], [-4.83, 13.62, 7.029], [-9.054, 15.497, 7.029]]}}], "run_times": ["starting structure from the learned potential PET-MAD, 2 runs (108 to 124 atoms): 37 to 53 s each on 16 vCPUs (AMD EPYC).", "r²SCAN+rVV10 relaxation in our DFT code, 2 runs (108 to 124 atoms): 560 to 668 s each on 60 vCPUs (AMD EPYC).", "r²SCAN+rVV10 single point in our DFT code, 2 runs (108 to 124 atoms): 212 to 278 s each on 60 vCPUs (AMD EPYC).", "r²SCAN+rVV10 single points on the whole and its two parts in our DFT code (108 atoms): 167 s on 60 vCPUs (AMD EPYC).", "r²SCAN+rVV10 single points on the whole and its two parts in our DFT code (124 atoms): 540 s on 60 vCPUs (Intel Xeon)."]}